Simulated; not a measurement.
{"formula": "AgBO2", "space_group": "Cc", "property": "point defect", "of": {"defect": "Cd on Ag's site"}, "method": {"name": "r²SCAN supercell at one k-point, searched from several starting structures in PBEsol, relaxed in VASP, given its energies by single points in our DFT code, corrected for its size, and set against HSE06's band edges", "program": "VASP 6.6.1 for the supercells' structures, with our DFT code for their energies, our DFT code for the band edges and the permittivity, and pydefect 0.10.1 for the correction", "known_error": "Twenty donors' levels were 0.15 eV from measured ones on average, but the seven deeper than 0.1 eV were 0.4 off and the worst 1.4; formation energies were 0.5 eV off for Schottky and Frenkel pairs, nearly all in halides, and a like calculation of neutral oxygen vacancies was 0.8 eV off. All those tests but the oxygen vacancies' had VASP's energies for the supercells, and not our DFT code's. The cells weren't relaxed again in our DFT code, which would usually change the energies only slightly."}, "notes": ["Charges from +1 to −1 were calculated, in a supercell of 72 atoms whose images lie 10.4 Å apart. There, at one mean-value k-point, away from Γ, VASP relaxed eleven defect structures with PBEsol, and then, with r²SCAN, the best at each charge that the defect held. A relaxation stops, often at its first step in the second functional, once it is predicted to gain under 4 meV more in the first or 8 meV in the second, and that gain is counted. One that runs out of steps may have up to 50 meV left. The size correction (after Kumagai and Oba) uses a static permittivity of 4.4 to 7.5 by axis.", "The remaining notes are on the crystal's structure and ground state.", "r²SCAN puts Cu's and Ag's filled d levels too high, so such a compound's gap is typically 0.8 to 1.5 eV too narrow, and can close."], "caution": "Some of these results are doubtful; see the notes after them.", "structure": {"cell": {"a": 4.263, "b": 12.31, "c": 4.413, "beta": 99.51}, "sites": [["Ag", "4a", 0, 0.2405, 0], ["B", "4a", 0.1445, 0.0493, 0.6115], ["O", "4a", 0.0832, 0.0366, 0.2938], ["O", "4a", 0.2612, 0.1445, 0.7315]], "relaxed_in": "r²SCAN", "starting_structure": "a calculated one from the Open Quantum Materials Database"}, "values": {"host_band_gap_eV": 2.77, "stable_charges": [1, -1], "transition_levels": [{"charges": "+1/-1", "above_valence_band_eV": 1.45, "below_conduction_band_eV": 1.32}], "formation_energy_with_fermi_level_at_valence_band_top_eV": {"+1": 0.63, "0": 2.59, "-1": 3.53}, "formation_energy_with_fermi_level_in_mid_gap_eV": 2.01, "growth_for_these_energies": {"chemical_potentials_from_elements_at_0_K_eV": {"Cd": -2.55, "Ag": -0.06}, "in_equilibrium_with": ["the phases into which the crystal would decompose, in its place", "solid Ag₃B₅O₉ from the Materials Project", "solid Ag₃BO₃ from the Materials Project", "solid Ag₃O from the Materials Project", "solid CdB₄O₇ from the Materials Project"]}}, "ground_state": {"method": "r²SCAN", "program": "our DFT code", "energy_above_hull_meV_per_atom": 63, "magnetic_order": "none"}, "notes_on_the_results": {"notes": ["Aligned by the mean electrostatic potential, HSE06's valence-band top lies 0.68 eV below r²SCAN's, and its conduction-band bottom 0.42 eV above r²SCAN's, whose gap is 1.68 eV with the supercell's settings. Unless it is said below, a deep level stays put while those edges move, so its depth changes by that edge's shift.", "The formation energies and levels are from single points in our DFT code with r²SCAN, at the same k-point, on the structures that VASP relaxed: the perfect cell's and the defect's at charges of +1, 0 and −1. The elements' energies are our DFT code's too, as the chemical potentials are. The structures, the spins and the orbitals that decide which states count are VASP's. So are r²SCAN's own gap and band edges above.", "The level (+1/−1) takes more than one electron at once (negative U), and there the charge 0 lies 0.51 eV higher.", "At a charge of +1, it has 4 O at 2.12 to 2.46 Å, where Ag had 2 O at 2.11 Å, and lies 0.8 Å off the site. At a charge of −1, it has 3 O at 2.25 to 2.67 Å and 2 Ag at 2.67 Å, where Ag had 3 O at 2.10 to 2.82 Å and 1 Ag at 2.81 Å (of which 1 O is now 3.07 Å away), and lies 0.5 Å off the site, and one O atom has moved 2.3 Å off its site.", "By these energies the crystal can't form from O₂ at 1000 K and 1 bar (−1.10 eV for O), so, of the growths that its competing phases allow, the one that needs the least of that gas is taken, whether or not it is the best. These energies put the crystal 63 meV per atom above its competing phases of other formulas, so it is taken as level with them, which narrows the chemical potentials' range or fixes them.", "No growth is in equilibrium with so unstable a crystal. Its own atoms' chemical potentials are on average 0.06 eV higher than those that are used, and one element's may be many times that, which would shift the formation energies, but not the levels.", "Only the nearest neighbours are listed, so longer bonds may be left out. HSE06 often makes so wide a gap too narrow, by a few tenths of an eV or, in the widest, by over 2 eV, so levels may lie further from one edge or both than is given, and one just inside the true gap may be missed. The edges' error also passes into the formation energies of charged states, and of those with a shallow or localised carrier.", "The remaining notes are on the crystal's structure and ground state.", "Another structure of this formula, one from the Materials Project in space group Pbcn, lies 63 meV per atom below the crystal."]}, "run_times": {"this_property": ["Our DFT code, r²SCAN single point, 5 runs: from 17 s (8 atoms, 80 k-points) to 81 s (72 atoms, 1 k-point, spin-polarised) on 4 vCPUs, summing to 4.8 min.", "Our DFT code, HSE06 single point (8 atoms, 80 k-points): 35 s on 16 vCPUs (AMD EPYC).", "Our DFT code, r²SCAN single point with band energies (8 atoms, 240 k-points, bands at 4 k-points): 17 s on 4 vCPUs (AMD EPYC).", "Our DFT code, r²SCAN DFPT Γ-point phonons, permittivity and Born charges with their ground state (8 atoms, 135 k-points, further k-points of its own for the field's response): 34 s on 16 vCPUs (AMD EPYC).", "pydefect, finite-size charge corrections, 11 runs: 2 s each on 4 vCPUs (Intel Xeon), summing to 22 s.", "Its runs, timed or not, include those on the perfect crystal, and any on an element, but not those behind its hull of competing phases."]}}